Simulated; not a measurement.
{"property": "core-level binding energies and their shifts (XPS)", "surface": "chlorinated rutile TiO₂(110), with 2.6 terminal Cl and 2.6 bridging Cl per nm²", "species": "MeOH (methanol), adsorbed whole. Its O is bonded to 1 Ti of the surface. It donates 1 hydrogen bond.", "structure_from": "r²SCAN+rVV10 in our DFT code relaxed it, after a search with a learned potential. It's the lowest structure found in which the adsorbate stays whole, and its reactions, which may lead lower, weren't searched for. In that functional it lies at -1.51 eV from the clean slab and the free adsorbate.", "series": ["Core levels after adsorption of water and the alcohols, ROH, on chlorinated rutile TiO₂(110), with 2.6 terminal Cl and 2.6 bridging Cl per nm², changing the group R", "Core levels after adsorption of MeOH on rutile TiO₂(110), changing how the surface is ended"], "slab": "The slab was cut from the bulk crystal, with 3 trilayers, of which the lowest is held. Some of the top layer's O were each exchanged for two Cl, at places that were sought with the learned potential PET-MAD and ranked in r²SCAN+rVV10. Its back has split water, which stands in for the crystal below. Here its cell has 76 O, 16 H, 36 Ti, 6 Cl and C in all, on 1.15 nm², which makes 0.87 of the added species per nm². Binding on this face swings with the number of layers. On the bare slab, split water is bound about 0.1 eV (8%) more strongly than the mean for six and seven layers, and NH₃ within 2% of it. The slab's lowest empty level lies in its lower half, about 0.2 eV inside the upper half's gap. Its Cl are crowded, as close as about 3 Å, so taking one off also releases strain.", "definition": "A binding energy is the energy that takes one electron out of that atom's core shell, with the other electrons relaxed and the nuclei held, as in the main line of an X-ray photoelectron spectrum (XPS). It counts from the clean face's vacuum level, with the substrate's own lines held where they are on the clean face, as spectra are aligned in practice. A measured spectrum counts from the sample's Fermi level, and so lies several eV lower, so it's the distances between the lines here, the substrate's included, that compare with one. A shift is this line less the other, so that a positive one is a higher binding energy. Its initial-state part is the change in the depth of the shell's Kohn–Sham level without a hole, and its final-state part is the rest, which is negative where the hole is better screened. Satellites, multiplets and vibrations are left out.", "method": "Plane-wave PAW DFT in VASP 6.6.1, in r²SCAN, HSE06 and PBEsol, all on that one structure, with a cutoff of 450 eV, real-space projectors, Gaussian smearing of 0.05 eV, a shifted 2×2 mesh, and the Coulomb kernel cut off across the vacuum. The PAW files are O, H, Ti_sv, Cl_GW and C. Each energy is the difference of two self-consistent total energies, with and without the hole (ΔSCF). The hole is spherical and has no spin, and the rest of the core is frozen. The runs have no spin. The electron leaves the slab. Our own classical correction turns the thin slab, with a hole in every cell, into a thick solid with one hole. It treats the hole as a charge in a layered dielectric (after Komsa and Pasquarello, Phys. Rev. Lett. 110, 095505, 2013), whose permittivity is the slab's own answer to a field in r²SCAN. With a hole the bands' fillings are held, with few or no empty bands, so VASP's warnings of too few bands and of their order are expected. The energy is minimised until a step gains under 3 meV, or for at most 16 steps (twice, if those still gain over 30), in PBEsol from the ground state's orbitals, and then in each other functional from the last one's. That aims at the state which grows out of the ground state, though where the hole pulls an empty level down, electrons can drift into it. HSE06 took one point of that mesh, plus r²SCAN's change from there to the whole mesh. Charges are Bader's, from critic2, and count the hole's own. They're only a rough guide to a shift, since a hole makes its atom's basin swell, and the border between two atoms of one element moves easily. So a species' gain of Bader electrons overstates what the hole draws from the slab, most of all where its atom is bonded to the surface. A bond here is a distance within about 0.4 Å of the sum of two covalent radii.", "scale": "The calculation gives only differences, so each functional is made to match one measured line of each element, which no shift depends on: O 1s at 539.9 eV in H2O gas (as given by Ozaki et al., 2016); C 1s at 290.84 eV in CH4 gas (as given by Wang and Chong, 2025); Ti 2p3/2 at 453.8 eV from the Fermi level in titanium (as given by the X-Ray Data Booklet), with HSE06 made to match r²SCAN on TiCl4 gas instead. ", "known_errors": "Our lab check was on OH, water and small molecules on oxides, half of them on TiO₂. r²SCAN missed 14 measured shifts between two lines of one element in one sample by 0.30 eV on average, or 11% of their mean size (HSE06 by 0.31 eV and PBEsol by 0.29 eV), and by 1.1 at most, and had the right sign in 14 of the 14 of 0.2 eV or more. It missed 4 distances between lines of unlike elements by 0.34 eV on average, or 0.16% (HSE06 by 0.26 eV and PBEsol by 0.53 eV), and by 0.5 at most. That met our own marks. It had no case like this one, with such a species on this sort of substrate, so these values' errors may be larger. A transition metal's own line in a compound is less sure: r²SCAN missed 6 measured shifts of Ti, Cr, Fe and Co between gases by 0.45 eV on average, or 18% (HSE06 by 0.30 eV). The scale of Ti is set in a metallic crystal, and carries over to other materials less well. On such scales r²SCAN's binding energies of gases were off from measurements by -0.1 to +0.1 eV for Sn, -1.2 to -0.3 eV for Ti, -1.1 to -0.3 eV for Cr, +0.3 to +0.4 eV for Fe and +0.2 to +0.9 eV for Co (at most 0.3%), and no other element was tested. A distance between such a line and another element's has that error too, and shifts between like compounds should be surer. On the molecules by which we chose the PAW files, r²SCAN's shifts differed on average from those of all-electron PySCF, whose whole core relaxes, by 0.03 eV for O (2%; 8 molecules; 0.05 eV in the final-state part alone), 0.05 eV for C (1%; 10 molecules; 0.03 eV in the final-state part alone) and 0.09 eV for Ti (3%; 3 molecules; 0.10 eV in the final-state part alone). In tests on a few insulators and semiconductors, a line moved by 0.03 eV on average and 0.16 at most with the holes twice as far apart, at the same coverage (21 holes, in PBEsol); by 0.03 eV on average and 0.10 at most with a thicker slab (9 holes, in PBEsol); by 0.01 eV on average and 0.08 at most with a finer k-mesh (15 holes, in PBEsol); by 0.03 eV on average and 0.13 at most with a cutoff of 600 eV and exact projectors (9 holes, in r²SCAN). Between our thin slabs of one compound, the distance of the substrate's own lines from each other varies by up to about 0.4 eV (0.7 in SrTiO₃). No shift of a surface species from a free molecule was checked against measurements, and such a one also has the error of the face's vacuum level. The lines are for this coverage, and include the field of the species in the other cells. In three PBEsol tests outside metals, a quarter of the coverage moved a line by 0.14 to 0.37 eV, or 14 to 27% of the species' change to the vacuum level. A line also depends on its structure: bonds 0.02 Å shorter moved one molecule's Hf 4f by 0.22 eV.", "substrate": {"about": "Its own lines are of a hole on one atom near the clean slab's middle, which is only 6 Å under its outermost atoms, moved by their initial-state shifts to the mean of that element's atoms there.", "doubt": "The energy of the hole in Ti was slow to settle, so such a line, and the shifts from it, are less sure.", "binding_energy_eV": {"Ti 2p3/2": {"r²SCAN": 464.34, "HSE06": 464.74, "PBEsol": 463.78}, "O 1s": {"r²SCAN": 536.58, "HSE06": 536.67, "PBEsol": 536.53}}, "standard_deviation_of_those_atoms'_levels_in_r²SCAN_eV": {"Ti": 0.13, "O": 0.11}, "electronic_permittivity_in_the_slab's_middle_in_r²SCAN": 6.2, "change_of_the_vacuum_level_from_the_clean_face's_in_r²SCAN_eV": -0.51}, "lines": [{"line": "O 1s", "atom": "O1", "which_is": "O in MeOH, bonded to H and C, and to Ti of the surface", "atoms_like_it_with_itself": 1, "bond_lengths_ang": {"H": [0.98], "C": [1.44], "surface Ti": [2.07]}, "hydrogen_bonds": ["donated to Cl, 2.07 Å from the H"], "height_over_the_clean_face's_outermost_heavy_atom_ang": -0.5, "binding_energy_eV": {"r²SCAN": 539.36, "HSE06": 539.42, "PBEsol": 539.25}, "shifts": [{"from": "the substrate's own line", "eV": {"r²SCAN": 2.78, "HSE06": 2.75, "PBEsol": 2.72}, "initial-state_part_in_r²SCAN_eV": 1.06, "final-state_part_in_r²SCAN_eV": 1.72}, {"from": "free MeOH's O bonded to H and C", "eV": {"r²SCAN": 0.26, "HSE06": 0.32, "PBEsol": 0.07}, "initial-state_part_in_r²SCAN_eV": 2.79, "final-state_part_in_r²SCAN_eV": -2.53}], "in_r²SCAN": {"bader_charge_without_and_with_the_hole_e": [-1.22, -0.77], "species'_gain_of_bader_electrons_with_the_hole": 0.24, "correction_for_the_hole's_images_already_included_eV": 2.82}}, {"line": "C 1s", "atom": "C2", "which_is": "C in MeOH, bonded to 3 H and O", "atoms_like_it_with_itself": 1, "bond_lengths_ang": {"H": [1.09, 1.09, 1.09], "O": [1.44]}, "height_over_the_clean_face's_outermost_heavy_atom_ang": 0.5, "binding_energy_eV": {"r²SCAN": 292.61, "HSE06": 292.69, "PBEsol": 292.41}, "shifts": [{"from": "free MeOH's C bonded to 3 H and O", "eV": {"r²SCAN": 0.11, "HSE06": 0.17, "PBEsol": -0.07}, "initial-state_part_in_r²SCAN_eV": 1.84, "final-state_part_in_r²SCAN_eV": -1.73}], "in_r²SCAN": {"bader_charge_without_and_with_the_hole_e": [0.45, -0.6], "species'_gain_of_bader_electrons_with_the_hole": 0.17, "correction_for_the_hole's_images_already_included_eV": 2.98}}, {"line": "Ti 2p3/2", "atom": "Ti3", "which_is": "surface Ti bonded to 5 O, and to O of the species", "atoms_like_it_with_itself": 1, "bond_lengths_ang": {"O": [1.91, 1.92, 1.95, 1.95, 1.98], "species O": [2.07]}, "height_over_the_clean_face's_outermost_heavy_atom_ang": -2.6, "doubt": "Its energy was slow to settle, probably as electrons drifted into a level that the hole pulls down. So every functional's value may include some or all of that transfer, and a measured line may be split, or lie higher. ", "binding_energy_eV": {"r²SCAN": 464.46, "HSE06": 464.84, "PBEsol": 463.89}, "shifts": [{"from": "the substrate's own line", "eV": {"r²SCAN": 0.12, "HSE06": 0.1, "PBEsol": 0.11}, "initial-state_part_in_r²SCAN_eV": 0.06, "final-state_part_in_r²SCAN_eV": 0.06}], "in_r²SCAN": {"bader_charge_without_and_with_the_hole_e": [2.34, 2.12], "correction_for_the_hole's_images_already_included_eV": 2.59}}], "agreement_of_the_functionals": {"shifts_whose_sign_they_agree_on": 2, "shifts_whose_sign_they_disagree_on": 0, "other_shifts_within_0.1_eV_of_zero_in_one_or_more": 2, "their_mean_span": "0.14 eV, or 18% of the shifts' mean size"}, "clean_face's_top_atoms'_binding_energies_in_r²SCAN_eV": ["Ti bonded to 5 O and Cl, 2.5 Å deep: 464.18", "O bonded to 2 Ti, 1.2 Å deep: 536.30", "Ti bonded to 4 O and 2 Cl, 2.6 Å deep: 464.21", "Ti bonded to 6 O, 2.3 Å deep: 463.89", "O bonded to 3 Ti, 2.4 Å deep: 536.58", "Ti bonded to 5 O, 2.7 Å deep: 464.13"], "structure": {"about": "In Å, with z along the outward normal. The atoms with lines are numbered, and the rest of the species and the slab's nearest atoms follow.", "cell_ang": [[10.972, 0.0, 0.0], [3.312, 10.46, 0.0], [0.0, 0.0, 23.0]], "atoms": ["O1 0.00 0.00 0.00", "C2 0.89 0.57 0.97", "Ti3 -0.03 0.08 -2.07", "H 1.14 1.58 0.65", "H 0.37 0.63 1.93", "H 1.78 -0.05 1.06", "H -0.70 -0.56 0.40", "O 0.01 0.07 -3.98", "O -1.94 0.19 -2.00", "O 0.46 1.95 -1.94", "O -0.47 -1.82 -1.99", "O 1.95 -0.06 -1.97", "Cl -2.43 -1.71 0.42", "Cl 4.30 -0.85 -0.14", "Ti 2.38 1.79 -2.28", "Ti -2.39 -1.73 -1.89", "Cl 0.50 4.45 -0.16", "O 1.90 -2.54 -0.79", "Cl -1.94 2.59 -0.15", "O -1.90 2.68 -3.23", "Ti -1.22 -0.85 -5.15", "O 1.91 -2.57 -3.31", "O -2.40 -1.70 -3.98", "Ti 2.98 -1.76 -2.01", "O 2.36 1.79 -4.05", "Ti -0.73 3.56 -2.12", "Ti 0.74 -3.43 -1.85"]}, "run_times": ["the ground state of a slab in VASP, in PBEsol and then r²SCAN, with its answer to a field (135 atoms): 1,382 s on 16 vCPUs (AMD EPYC).", "the ground state of a slab in VASP, in PBEsol and then r²SCAN and then HSE06 (135 atoms): 3,741 s on 16 vCPUs (AMD EPYC).", "a core hole of a slab in VASP, in PBEsol and then r²SCAN, 3 runs (135 atoms): 601 to 773 s each on 16 vCPUs (AMD EPYC, Intel Xeon).", "a core hole of a slab in VASP, in PBEsol and then r²SCAN and then HSE06, 3 runs (135 atoms): 2,738 to 3,015 s each on 16 vCPUs (AMD EPYC)."]}